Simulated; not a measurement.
{"property": "hyperfine couplings of a paramagnetic defect, as ESR and ENDOR would see them", "host": "zinc-blende GaP", "formula": "GaP", "defect": "S on a site of P next to a vacancy of Ga", "symbol": "S_P–v_Ga", "charge": -1, "spin_S": "1/2", "method": "Every coupling is calculated by DFT, and not measured, in the plane-wave PAW program VASP 6.6.1 (a patched build), with the tensors as in Szász, Hornos, Marsman and Gali (Phys. Rev. B 88, 075202). Each is under its method's name: the screened hybrid HSE06; DD-PBE0, an unscreened hybrid with a share of 1/ε∞ = 0.107 of exact exchange (with ε∞ from r²SCAN in our DFT code); the meta-GGA r²SCAN; or the GGA PBEsol. With less exact exchange a trapped carrier tends to spread further. The cell has 216 sites, on r²SCAN's lattice from our DFT code, with one mean-value k-point, a cutoff of 280 eV and the PAW files Ga_GW, P_GW and S_GW. The starting structure and the spin came from an earlier search over sites, shapes and spins, in r²SCAN and HSE06 in our DFT code. That state was first relaxed more tightly in HSE06 in that program. HSE06 relaxed it at that spin, aiming at forces under 0.05 eV/Å. Each method was then made self-consistent at that one structure and spin, from HSE06's orbitals. To show the one k-point's error, which is probably smaller in the hybrids, PBEsol was also run on a 2×2×2 Monkhorst–Pack mesh. It leaves out the frozen core's polarisation at Ga, P and S. No quadrupole coupling is given for Ga, as the field gradient there depends too much on the PAW file or on spin–orbit coupling. The calculation is scalar-relativistic, with no spin–orbit coupling, and so has no g shift and no orbital term. It has no vibrations either. Nuclear spins, moments and abundances are from EasySpin's table, after Stone (IAEA INDC(NDS)-0658 and 0650).", "lab_check": "For nuclei other than transition-metal guests' own, the method passed its check against 73 measured couplings of 45 centres: HSE06's median error in a coupling's size was 7%, with 65 within 30%. DD-PBE0's was 7%, r²SCAN's 10% and PBEsol's 19%. HSE06's median error in 16 measured quadrupole couplings' sizes was 8%, and 58 of 71 centres had the point group of their source's model. Signs weren't checked, and many of the measured values were read from abstracts or from others' tables. Another 8 measured centres have no finished calculation.", "known_error": "In tests in HSE06 on a few centres, the largest coupling of the atom with the most spin changed by up to 7% in a cell twice as large (5 centres, in SiC, AlN, Si₃N₄ and HfO₂), by up to 3% with a higher cutoff and finer grids (9 centres), and by under 1% when relaxed further (10). In the first two of those tests, weaker couplings changed by up to 11% and 6%. All of those were at the Γ point. For five more centres in smaller cells of InGaZnO₄, In₂O₃ and ZnO, three of them at a mean-value point, the higher cutoff and finer grids changed none by over 4%. In narrower gaps the spin reaches further, and the errors are larger: for Se⁺ in Si, in PBEsol, 512 sites on a mesh changed the nearest Si's coupling by about 20%, and a weaker one by over a factor of two. Each PAW file was tested on a few small radicals or free ions, against all-electron X2C in PySCF in the same functional, with the coupling's operator by our own code. Each isotope below has VASP's error in a for the worst test with s-like spin, and for the worst with pure p or d spin, whose a comes from polarisation alone, where there was such a test. Those errors are percentages of the all-electron HSE06 value, and a positive one lies on the side away from zero. With p or d spin, much of r²SCAN's and PBEsol's difference from HSE06 in a is this error in the core's treatment, so b and the atoms' spins compare the functionals more fairly. The field gradients weren't tested in that way. Quadrupole couplings of B, Zn, Ga, Ge and In may be somewhat off. Searching 61 defects again, with three times the random moves, found a lower state at 7 of their 183 stable charges (4%).", "definitions": "Couplings are for H = S·A·I, with the state's whole spin S, and include the sign of the isotope's magnetic moment. The isotropic part a is the contact term. The axial part b is half of the dipolar principal value of largest size, so an axial tensor has a + 2b along its axis and a − b across it. At g = 2, 28.0 MHz splits a line by 1 mT. Vzz is the electric field gradient's principal value of largest size, and η is |Vxx − Vyy|/|Vzz|. In the methods other than HSE06, b and Vzz are from the principal values whose axes lie nearest to HSE06's. An atom's spin is the net spin, in electrons, of all the space that is nearer to it than to any other atom, so a vacancy's is shared among its neighbours. The parts by angular momentum are those within its PAW sphere, which misses much of a diffuse orbital and can take in some of a neighbour's. Places are in Å from the defect's middle. They and the axes are in the Cartesian frame of the primitive cell below. A small v is a vacancy.", "notes": ["The energy changes little in HSE06 as the spin is shared otherwise among its atoms, so a real centre may share it otherwise, or show an average."], "structure_in_HSE06": {"in_words": "One S lies on a 4-fold site of P, with 3 Ga at 2.34 to 2.35 Å. A 4-fold site of Ga is empty, 2.39 Å from the S.", "atoms_as_element_x_y_z_spin": ["S -0.69 -0.69 0.69 0.01", "P -0.52 1.89 -1.95 0.05", "P 1.96 1.89 0.52 0.05", "Ga 0.66 -2.03 2.06 0.00", "Ga -2.06 -2.03 -0.66 0.00", "Ga -2.04 0.67 2.04 0.00", "P 2.08 -0.65 -2.07 0.63"]}, "spin_on_all_atoms_by_element": {"HSE06": {"Ga": 0.08, "P": 0.92, "S": 0.01}, "DD-PBE0": {"Ga": 0.09, "P": 0.9, "S": 0.01}, "r²SCAN": {"Ga": 0.07, "P": 0.92, "S": 0.01}, "PBEsol": {"Ga": 0.11, "P": 0.88, "S": 0.01}, "PBEsol on the mesh": {"Ga": 0.12, "P": 0.88, "S": 0.01}}, "isotopes": {"³³S": {"I": "3/2", "γ/2π_MHz/T": 3.272, "Q_barn": -0.0678, "natural_abundance_percent": 0.76, "tests_on_radicals": {"with s-like spin": {"all_electron_a_in_HSE06_MHz": 230, "VASP's_error_percent": {"HSE06": 1, "r²SCAN": -3, "PBEsol": 3}}, "with pure p spin": {"all_electron_a_in_HSE06_MHz": 34.3, "VASP's_error_percent": {"HSE06": -1, "r²SCAN": -18, "PBEsol": 18}}, "VASP's_error_in_b_in_HSE06_percent": 0}}, "³¹P": {"I": "1/2", "γ/2π_MHz/T": 17.251, "natural_abundance_percent": 100.0, "tests_on_radicals": {"with s-like spin": {"all_electron_a_in_HSE06_MHz": 1159, "VASP's_error_percent": {"HSE06": 2, "r²SCAN": -4, "PBEsol": 3}}, "with pure p spin": {"all_electron_a_in_HSE06_MHz": 131, "VASP's_error_percent": {"HSE06": 14, "r²SCAN": -21, "PBEsol": 31}}, "VASP's_error_in_b_in_HSE06_percent": -1}}, "⁶⁹Ga": {"I": "3/2", "γ/2π_MHz/T": 10.248, "Q_barn": 0.171, "natural_abundance_percent": 60.108, "tests_on_radicals": {"with s-like spin": {"all_electron_a_in_HSE06_MHz": 1783, "VASP's_error_percent": {"HSE06": 1, "r²SCAN": -4, "PBEsol": 1}}, "with pure p spin": {"all_electron_a_in_HSE06_MHz": -310, "VASP's_error_percent": {"HSE06": 6, "r²SCAN": 39, "PBEsol": 2}}, "VASP's_error_in_b_in_HSE06_percent": 3}}}, "about_the_shells": "No symmetry was imposed on the runs. The approximate point group has those of the crystal's operations that keep the nearby atoms within 0.07 Å (0.2 Å in a flexible network, if its bonds match), and the main spins and their couplings within 15%, in HSE06 or on a mesh if one was run. Spins and tensors are averaged over it, since the supercell and its k-point often have less symmetry than the defect. Where they split like nuclei by more than that, the group found is too low. A shell is the nuclei of one element that lie about as far from the defect's middle and whose principal values match within about 5% of the largest, by symmetry or by chance. Its values are their mean, and its place, neighbours and axis are those of one of them. Only the defect's own atoms, those with the most spin and the most strongly coupled are given, and none that lies nearly as close to the defect's image in the next cell. The values are for one frozen structure, whose spin can be gathered on fewer atoms than ESR finds. A real centre that hops or tunnels between like distortions shows their average, and one on another of the host's sites may differ.", "approximate_point_group": "Cs", "shells": [{"nucleus": "³³S", "count": 1, "role": "the defect's own", "place_Å": "-0.69 -0.69 0.69", "from_the_nearest_atom_with_the_most_spin_Å": 3.91, "neighbours": "3 Ga at 2.34 to 2.35 Å", "spin_on_each_atom": {"HSE06": 0.005, "DD-PBE0": 0.005, "r²SCAN": 0.005, "PBEsol": 0.006, "PBEsol on the mesh": 0.005}, "spin_in_its_sphere_in_HSE06": {"p": 0.002}, "isotropic_a_MHz": {"HSE06": -0.53, "DD-PBE0": -0.65, "r²SCAN": -0.09, "PBEsol": -0.53, "PBEsol on the mesh": -0.72}, "axial_b_MHz": {"HSE06": 0.4, "DD-PBE0": 0.4, "r²SCAN": 0.39, "PBEsol": 0.43, "PBEsol on the mesh": 0.31}, "principal_values_in_HSE06_MHz": [-0.95, -0.91, 0.27], "axis_of_b_in_HSE06": "-0.68 0.27 0.68", "quadrupole_coupling_eQVzz/h_MHz": {"HSE06": 18.3, "DD-PBE0": 18.2, "r²SCAN": 17.8, "PBEsol": 17.7, "PBEsol on the mesh": 17.5}, "η_in_HSE06": 0.04}, {"nucleus": "³¹P", "count": 1, "role": "the one with the most spin in HSE06", "place_Å": "2.08 -0.65 -2.07", "neighbours": "3 Ga at 2.35 Å", "spin_on_each_atom": {"HSE06": 0.629, "DD-PBE0": 0.557, "r²SCAN": 0.575, "PBEsol": 0.455, "PBEsol on the mesh": 0.464}, "spin_in_its_sphere_in_HSE06": {"s": 0.027, "p": 0.331, "d": -0.002}, "isotropic_a_MHz": {"HSE06": 449, "DD-PBE0": 376, "r²SCAN": 500, "PBEsol": 345, "PBEsol on the mesh": 353}, "axial_b_MHz": {"HSE06": 213, "DD-PBE0": 190, "r²SCAN": 193, "PBEsol": 154, "PBEsol on the mesh": 157}, "principal_values_in_HSE06_MHz": [875, 237, 236], "axis_of_b_in_HSE06": "-0.57 0.59 0.57"}, {"nucleus": "³¹P", "count": 2, "place_Å": "1.96 1.89 0.52", "from_the_nearest_atom_with_the_most_spin_Å": 3.64, "neighbours": "3 Ga at 2.31 to 2.34 Å", "spin_on_each_atom": {"HSE06": 0.048, "DD-PBE0": 0.057, "r²SCAN": 0.058, "PBEsol": 0.065, "PBEsol on the mesh": 0.066}, "spin_in_its_sphere_in_HSE06": {"s": 0.006, "p": 0.025}, "isotropic_a_MHz": {"HSE06": 117, "DD-PBE0": 116, "r²SCAN": 132, "PBEsol": 116, "PBEsol on the mesh": 120}, "axial_b_MHz": {"HSE06": 15.5, "DD-PBE0": 18.5, "r²SCAN": 18.1, "PBEsol": 20.4, "PBEsol on the mesh": 20.6}, "principal_values_in_HSE06_MHz": [148, 103, 101], "axis_of_b_in_HSE06": "0.32 0.70 0.64"}, {"nucleus": "³¹P", "count": 2, "place_Å": "2.04 -3.37 -4.76", "from_the_nearest_atom_with_the_most_spin_Å": 3.82, "neighbours": "4 Ga at 2.36 to 2.38 Å", "spin_on_each_atom": {"HSE06": 0.042, "DD-PBE0": 0.043, "r²SCAN": 0.044, "PBEsol": 0.043, "PBEsol on the mesh": 0.043}, "spin_in_its_sphere_in_HSE06": {"s": 0.003, "p": 0.025}, "isotropic_a_MHz": {"HSE06": 43.7, "DD-PBE0": 38.3, "r²SCAN": 50.2, "PBEsol": 37.6, "PBEsol on the mesh": 39.7}, "axial_b_MHz": {"HSE06": 16.7, "DD-PBE0": 17.1, "r²SCAN": 17.0, "PBEsol": 16.6, "PBEsol on the mesh": 16.4}, "principal_values_in_HSE06_MHz": [77.2, 27.5, 26.5], "axis_of_b_in_HSE06": "-0.39 0.65 0.65"}, {"nucleus": "³¹P", "count": 1, "place_Å": "4.77 -0.66 -4.77", "from_the_nearest_atom_with_the_most_spin_Å": 3.81, "neighbours": "4 Ga at 2.36 to 2.38 Å", "spin_on_each_atom": {"HSE06": 0.039, "DD-PBE0": 0.04, "r²SCAN": 0.04, "PBEsol": 0.04, "PBEsol on the mesh": 0.039}, "spin_in_its_sphere_in_HSE06": {"s": 0.002, "p": 0.024}, "isotropic_a_MHz": {"HSE06": 37.3, "DD-PBE0": 32.2, "r²SCAN": 42.8, "PBEsol": 32.1, "PBEsol on the mesh": 33.9}, "axial_b_MHz": {"HSE06": 15.7, "DD-PBE0": 16.0, "r²SCAN": 15.9, "PBEsol": 15.7, "PBEsol on the mesh": 15.2}, "principal_values_in_HSE06_MHz": [68.8, 22.0, 21.2], "axis_of_b_in_HSE06": "-0.65 0.39 0.65"}, {"nucleus": "⁶⁹Ga", "count": 1, "place_Å": "3.41 0.74 -3.41", "from_the_nearest_atom_with_the_most_spin_Å": 2.35, "neighbours": "4 P at 2.35 to 2.38 Å", "spin_on_each_atom": {"HSE06": 0.006, "DD-PBE0": 0.007, "r²SCAN": 0.004, "PBEsol": 0.009, "PBEsol on the mesh": 0.009}, "spin_in_its_sphere_in_HSE06": {"s": -0.004, "p": -0.005, "d": 0.01}, "isotropic_a_MHz": {"HSE06": -52.2, "DD-PBE0": -43.5, "r²SCAN": -44.4, "PBEsol": -30.8, "PBEsol on the mesh": -31.2}, "axial_b_MHz": {"HSE06": -1.59, "DD-PBE0": -1.39, "r²SCAN": -1.48, "PBEsol": -1.07, "PBEsol on the mesh": -1.04}, "principal_values_in_HSE06_MHz": [-55.4, -52.2, -49.1]}, {"nucleus": "⁶⁹Ga", "count": 2, "place_Å": "-1.93 3.33 -0.78", "from_the_nearest_atom_with_the_most_spin_Å": 5.81, "neighbours": "4 P at 2.33 to 2.39 Å", "spin_on_each_atom": {"HSE06": 0.013, "DD-PBE0": 0.015, "r²SCAN": 0.015, "PBEsol": 0.016, "PBEsol on the mesh": 0.016}, "spin_in_its_sphere_in_HSE06": {"s": 0.003, "p": 0.009, "d": 0.002}, "isotropic_a_MHz": {"HSE06": 39.7, "DD-PBE0": 38.9, "r²SCAN": 40.4, "PBEsol": 38.1, "PBEsol on the mesh": 43.9}, "axial_b_MHz": {"HSE06": 4.34, "DD-PBE0": 4.77, "r²SCAN": 4.89, "PBEsol": 5.01, "PBEsol on the mesh": 4.95}, "principal_values_in_HSE06_MHz": [48.4, 35.6, 35.1], "axis_of_b_in_HSE06": "-0.53 0.53 0.66"}, {"nucleus": "⁶⁹Ga", "count": 2, "place_Å": "3.41 -1.99 -0.66", "from_the_nearest_atom_with_the_most_spin_Å": 2.35, "neighbours": "4 P at 2.35 to 2.38 Å", "spin_on_each_atom": {"HSE06": 0.012, "DD-PBE0": 0.013, "r²SCAN": 0.01, "PBEsol": 0.014, "PBEsol on the mesh": 0.015}, "spin_in_its_sphere_in_HSE06": {"s": -0.003, "d": 0.011}, "isotropic_a_MHz": {"HSE06": -40.6, "DD-PBE0": -31.9, "r²SCAN": -33.5, "PBEsol": -19.2, "PBEsol on the mesh": -19.5}, "axial_b_MHz": {"HSE06": 3.41, "DD-PBE0": 3.33, "r²SCAN": 2.77, "PBEsol": 3.08, "PBEsol on the mesh": 3.22}, "principal_values_in_HSE06_MHz": [-45.7, -42.3, -33.8], "axis_of_b_in_HSE06": "0.53 -0.57 0.63"}], "agreement_between_methods": {"about": "Each is against HSE06. The overlap is 1 − Σ|s − s′|/Σ(|s| + |s′|) over all atoms, and is 1 where their spins are the same. The counts and the mean are over the shells above that have a principal value of 5 MHz or more in HSE06, and the mean is of the changes' sizes, in the principal value whose axis lies nearest to that of HSE06's largest.", "DD-PBE0": {"overlap_of_the_atoms'_spins": 0.93, "shells_with_the_same_sign_of_a": "7 of 7", "same_strongest_shell": true, "mean_change_in_the_largest_principal_value_percent": 10}, "r²SCAN": {"overlap_of_the_atoms'_spins": 0.94, "shells_with_the_same_sign_of_a": "7 of 7", "same_strongest_shell": true, "mean_change_in_the_largest_principal_value_percent": 10}, "PBEsol": {"overlap_of_the_atoms'_spins": 0.83, "shells_with_the_same_sign_of_a": "7 of 7", "same_strongest_shell": true, "mean_change_in_the_largest_principal_value_percent": 20}}, "host_crystal": {"space_group": "F-43m", "primitive_cell_Å": ["2.7260 -2.7260 0.0000", "-2.7260 0.0000 -2.7260", "2.7260 2.7260 0.0000"], "supercell_matrix": [[-3, -6, -3], [-3, 0, 3], [-3, 0, -3]], "nearest_image_Å": 16.4}, "run_times": ["a rough start in PBEsol or PBEsol+U, an HSE06 relaxation, and the couplings in HSE06 and then in the three other methods, and in PBEsol on a mesh, in VASP (215 atoms): 9,244 s on 32 vCPUs (AMD EPYC)."]}